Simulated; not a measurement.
{"formula": "Y3Ag4InS8", "space_group": "R-3m", "property": "effective masses", "method": {"name": "r²SCAN+rVV10 without spin–orbit coupling or phonons, as the bare bands' conductivity masses, averaged over each edge's carriers at 300 K", "program": "The DFT code and BoltzTraP2 26.3.1"}, "notes": ["A carrier's mass is the harmonic mean over directions.", "The distance to the next band is the least at one k-point, among the states within 0.1 eV of the edge.", "The calculated cell is nearly 4 copies of a smaller one. That folds the bands, so the next band can be the same one, brought from another wavevector.", "The remaining notes are on the crystal's structure and ground state.", "r²SCAN+rVV10 puts Cu's and Ag's filled d levels too high, so such a compound's gap is typically 0.6 to 1.1 eV too narrow, and can close."], "caution": "Some of these results are doubtful; see the notes after them.", "values": {"electron_mass_mₑ": 0.24, "electron_masses_by_direction_mₑ": {"in the ab plane": 0.21, "along c": 0.34}, "electron_density_of_states_mass_mₑ": 0.24, "effective_density_of_conduction_states_at_300_K_per_cm3": 3e+18, "distance_to_the_next_conduction_band_eV": 2.18, "hole_mass_mₑ": 0.73, "hole_masses_by_direction_mₑ": {"in the ab plane": 0.78, "along c": 0.65}, "hole_density_of_states_mass_mₑ": 2.3, "effective_density_of_valence_states_at_300_K_per_cm3": 8.5e+19, "distance_to_the_next_valence_band_eV": 0.0}, "structure": {"cell": {"a": 7.877, "c": 18.574}, "sites": [["Ag", "3a", 0, 0, 0], ["Ag", "9e", 0.5, 0, 0], ["Y", "9d", 0.5, 0, 0.5], ["In", "3b", 0, 0, 0.5], ["S", "6c", 0, 0, 0.2466], ["S", "18h", 0.1629, 0.8371, 0.5807]], "relaxed_in": "r²SCAN+rVV10", "starting_structure": "a calculated one from the Alexandria database"}, "ground_state": {"method": "r²SCAN+rVV10", "program": "dft", "energy_above_hull_meV_per_atom": 43, "magnetic_order": "none"}, "notes_on_the_results": {"notes": ["The gap of these bands, 0.12 eV, is well under HSE06's with spin–orbit coupling, 0.65, so a light band's mass is probably too light.", "The remaining notes are on the crystal's structure and ground state.", "The crystal's relaxation began in space group C2/m with 16 atoms in the primitive cell, and ended within 0.03 Å of the higher symmetry of space group R-3m."], "on_the_method": {"known_error": "These bands' gap is far from HSE06's, which our tests don't cover, and a light band's mass can then be off by a factor of two or more."}}, "run_times": {"this_property": ["r²SCAN+rVV10 single point with band energies, 6 runs (16 atoms, 4×4×4 k-mesh): from 11 s (bands at 55 k-points) to 27 s (bands at 289 k-points) on 16 vCPUs (AMD EPYC), summing to 2.0 min.", "BoltzTraP2, band interpolation and Boltzmann transport (16 atoms, 6 bands, 645 irreducible k-points): 30 s on 4 vCPUs (Intel Xeon).", "Together these used 35 vCPU-minutes."]}}